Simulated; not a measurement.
{"material": "amorphous Hf₄₆Al₃₀Si₂₄ oxide", "family": "amorphous high-κ oxides", "design": {"base": "Hf", "second": "Al", "second_percent": 30, "third": "Si", "third_percent": 24, "fourth": null, "fourth_percent": 0, "nitrogen": 0}, "nominal_atomic_percent": {"Al": 10.53, "Hf": 16.14, "O": 64.91, "Si": 8.42}, "method": "One cell of this glass, which learned potentials quenched from the melt and DFT then relaxed. One cell's values scatter about the glass's. Springs kept the hot anions from pairing. So fast a quench leaves more disorder than a real glass has, and the composition may really crystallise or unmix. VASP then calculated the cells in r²SCAN+rVV10 at one k-point, without spin. A cell counts as relaxed if no force is over 0.15 eV/Å. A learned potential proposes how the ions follow a strain or a field, and directions in which it slides are pinned. That can leave one cell's modulus a fifth too high. The moduli are Voigt's averages, an upper bound. Neighbours are counted within 1.32 times the cation's usual distance to its three nearest anions, and their means are over the cations. The mean bond length averages each kind of bond's median. The formation energy is from the elements' crystals and molecules, whose runs had their own cutoff and k-meshes, with no correction. The electrons' responses are plain r²SCAN's. The spectrum is of independent electrons on a finer mesh, with the empty bands raised by HSE06's shift. Tauc's line is fitted where α is 30,000 to 200,000 per cm, and no gap is given where it ends well below the cells' lowest transitions. The index is at 633 nm, from ε∞ in a finite field, with that spectrum's dispersion.", "check_against_measurements": {"summary": "Against measurements on dense films and bulk glasses of oxides and oxynitrides, this method's mean error, and its root-mean-square error in a change, were: density 1% low and 5% (45 cases); Young's modulus 18% low and 21% (29 cases); index 1% high and 3% (34 cases); dielectric constant κ 3% low and 37% (76 cases); Tauc gap 13% low and 23% (31 cases, and 1 with no value). Over amorphous materials of all sorts, they were 1% high and 2% for 50 bond lengths, and 1% high and 13% for 53 coordination numbers. No formation energy or thermal conductivity was compared.", "properties": {"density": {"bar": "met", "least_change_taken_as_resolved": "12%"}, "Young's modulus": {"bar": "missed, with an error in a change of 21% (23% among films), against a bar of 11% and 64% for predicting no change", "least_change_taken_as_resolved": "26%"}, "refractive index": {"bar": "missed, with an error in a change of 4.1% among films, against a bar of 3.5% and 19% for predicting no change", "least_change_taken_as_resolved": "7%"}, "dielectric constant κ": {"bar": "missed, with an error in a change of 37% (45% among films), against a bar of 15% and 90% for predicting no change", "least_change_taken_as_resolved": "57%"}, "Tauc gap": {"bar": "missed, with an error in a change of 23%, against a bar of 9% and 39% for predicting no change", "least_change_taken_as_resolved": "26%"}, "mean bond length": {"bar": "missed, with an error in a change of 2.7% among films, against a bar of 2% and 22% for predicting no change", "least_change_taken_as_resolved": "4%"}, "mean coordination number": {"bar": "missed, with an error in a change of 13% (15% among films), against a bar of 10% and 69% for predicting no change", "least_change_taken_as_resolved": "17%"}}}, "atoms_in_the_cell": {"Al": 10, "Hf": 16, "O": 63, "Si": 8}, "density_g_per_cm3": 6.35, "youngs_modulus_gpa": 143.311, "mean_coordination": 5.353, "mean_bond_length_angstrom": 1.958, "formation_energy_ev_per_atom": -3.399, "static_dielectric_constant": 12.14, "refractive_index": 1.869, "tauc_gap_ev": 5.727, "bulk_modulus_gpa": 107.961, "shear_modulus_gpa": 56.035, "electronic_dielectric_constant": 3.416, "hse06_gap_between_levels_at_gamma_ev": 5.51, "failures": [], "structure_from_the_learned_potential": {"cubic_cell_side_angstrom": 10.5, "positions_angstrom": {"Al": [[9.321, 3.01, 4.116], [4.652, 5.038, 9.249], [0.133, 5.862, 8.793], [7.11, 4.822, 0.654], [7.173, 5.232, 3.416], [1.539, 8.537, 3.336], [2.168, 6.733, 6.729], [3.424, 9.351, 0.76], [1.182, 0.38, 0.992], [6.686, 3.025, 5.555]], "Hf": [[6.47, 10.07, 5.458], [8.62, 8.503, 3.951], [4.711, 7.565, 4.329], [3.244, 2.266, 4.561], [9.714, 3.314, 0.898], [0.132, 1.459, 8.561], [8.951, 8.612, 7.383], [1.51, 4.975, 3.696], [9.731, 6.409, 1.652], [4.542, 8.254, 8.365], [3.268, 10.09, 6.107], [1.219, 8.595, 9.306], [3.932, 1.608, 8.905], [4.764, 4.926, 6.203], [8.025, 4.035, 8.521], [2.05, 3.519, 7.36]], "O": [[2.865, 4.159, 5.621], [1.746, 5.487, 8.019], [0.12, 1.734, 0.086], [7.889, 3.313, 10.477], [0.277, 2.75, 7.11], [6.298, 1.789, 2.082], [4.417, 7.296, 2.328], [0.631, 0.955, 2.508], [2.493, 8.347, 7.415], [4.78, 10.27, 1.275], [5.928, 5.115, 1.999], [1.477, 3.054, 3.87], [8.476, 9.529, 5.704], [8.428, 8.821, 9.76], [9.081, 8.495, 1.863], [4.426, 2.174, 0.224], [4.603, 6.257, 7.941], [3.084, 1.671, 6.707], [5.852, 5.811, 4.636], [0.743, 6.976, 2.971], [9.873, 1.513, 4.796], [6.758, 4.159, 6.904], [2.902, 8.645, 4.483], [7.171, 10.012, 7.688], [1.909, 0.57, 4.832], [3.995, 5.47, 0.281], [2.431, 0.077, 10.224], [9.877, 4.479, 9.63], [4.691, 0.446, 4.995], [3.58, 6.487, 5.651], [0.973, 6.184, 5.563], [0.109, 9.44, 4.035], [3.308, 5.065, 2.866], [9.107, 7.206, 5.668], [9.929, 4.625, 4.646], [2.055, 9.31, 1.854], [9.507, 5.181, 7.301], [0.059, 9.717, 0.17], [5.028, 8.717, 6.262], [7.682, 0.059, 3.557], [8.538, 1.931, 8.306], [6.527, 8.475, 4.183], [3.17, 8.174, 9.919], [7.931, 6.486, 0.259], [0.408, 4.668, 1.895], [1.983, 2.303, 8.96], [0.098, 7.492, 7.946], [5.882, 8.041, 9.822], [3.758, 1.809, 2.723], [5.044, 3.19, 5.113], [7.644, 3.669, 4.28], [8.315, 6.625, 3.298], [6.392, 4.9, 9.495], [5.948, 1.799, 8.504], [0.053, 10.019, 8.036], [7.707, 7.166, 8.101], [8.417, 4.744, 1.915], [0.357, 6.951, 10.33], [7.134, 1.464, 6.152], [8.86, 2.267, 2.493], [4.062, 3.757, 8.156], [4.108, 10.245, 8.09], [8.191, 0.311, 0.955]], "Si": [[7.184, 1.126, 7.801], [9.025, 9.498, 0.612], [7.379, 7.53, 9.64], [7.714, 1.084, 2.317], [4.792, 1.37, 1.578], [4.349, 5.734, 1.816], [9.889, 5.78, 5.824], [0.463, 0.598, 4.059]]}}, "structure_relaxed_by_dft": {"cubic_cell_side_angstrom": 10.446, "positions_angstrom": {"Al": [[9.272, 2.993, 4.092], [4.639, 5.052, 9.156], [0.132, 5.859, 8.795], [7.081, 4.771, 0.648], [7.138, 5.195, 3.396], [1.522, 8.537, 3.225], [2.097, 6.772, 6.748], [3.756, 8.734, 1.088], [1.231, 0.335, 0.904], [6.655, 3.014, 5.548]], "Hf": [[6.437, 10.048, 5.402], [8.561, 8.439, 3.944], [4.668, 7.535, 4.349], [3.218, 2.261, 4.532], [9.685, 3.297, 0.906], [0.363, 1.35, 8.611], [8.898, 8.571, 7.363], [1.496, 4.984, 3.736], [9.676, 6.366, 1.631], [4.586, 8.285, 8.333], [3.241, 10.054, 6.076], [1.245, 8.622, 9.278], [3.969, 1.683, 8.735], [4.724, 4.923, 6.176], [7.99, 3.917, 8.49], [1.98, 3.57, 7.318]], "O": [[2.831, 4.165, 5.548], [1.766, 5.509, 8.03], [0.143, 1.737, 0.126], [7.841, 3.253, 0.003], [0.301, 2.65, 7.121], [6.218, 1.799, 2.064], [4.34, 7.346, 2.128], [0.724, 0.891, 2.457], [2.515, 8.384, 7.388], [4.774, 10.09, 1.394], [5.878, 5.136, 1.967], [1.455, 3.047, 3.832], [8.414, 9.489, 5.681], [8.354, 8.761, 9.709], [8.954, 8.433, 1.87], [4.337, 1.943, 0.189], [4.612, 6.295, 7.896], [3.012, 1.675, 6.705], [5.794, 5.796, 4.574], [0.752, 6.963, 2.941], [9.818, 1.493, 4.755], [6.751, 4.181, 6.855], [2.894, 8.627, 4.362], [7.079, 9.941, 7.674], [1.892, 0.574, 4.826], [3.915, 5.386, 0.245], [1.977, 0.141, 9.65], [9.792, 4.497, 9.636], [4.655, 0.486, 4.973], [3.515, 6.49, 5.657], [0.95, 6.161, 5.563], [0.105, 9.39, 3.978], [3.32, 5.17, 2.91], [9.028, 7.162, 5.667], [9.874, 4.591, 4.65], [2.137, 9.23, 1.688], [9.473, 5.12, 7.302], [0.013, 9.639, 0.23], [4.986, 8.653, 6.164], [7.595, 0.086, 3.558], [8.587, 1.846, 8.308], [6.468, 8.434, 4.116], [3.227, 8.219, 9.886], [7.898, 6.424, 0.274], [0.403, 4.646, 1.93], [2.076, 2.545, 8.998], [0.14, 7.438, 7.884], [5.825, 7.966, 9.883], [3.697, 1.767, 2.697], [5.009, 3.166, 5.108], [7.591, 3.639, 4.247], [8.279, 6.565, 3.318], [6.354, 4.859, 9.454], [6.02, 1.922, 8.454], [10.408, 9.91, 7.973], [7.6, 7.13, 8.058], [8.356, 4.697, 1.929], [0.339, 6.933, 10.313], [7.134, 1.461, 6.137], [8.824, 2.233, 2.481], [4.103, 3.796, 8.006], [4.222, 10.261, 7.98], [8.08, 0.307, 0.943]], "Si": [[7.216, 1.11, 7.787], [8.926, 9.443, 0.622], [7.322, 7.461, 9.611], [7.639, 1.096, 2.304], [4.738, 1.254, 1.589], [4.31, 5.699, 1.756], [9.812, 5.746, 5.827], [0.468, 0.599, 4.01]]}}, "run_times": ["melt and quench on the learned potential PET-MAD-S 1.6 (with VASP's single points, to correct its pressure), 6 runs (97 to 102 atoms): 6,337 to 9,106 s each on 4 vCPUs (AMD EPYC).", "r²SCAN+rVV10 relaxation in VASP, 6 runs (97 to 102 atoms): 347 to 2,304 s each on 16 vCPUs (AMD EPYC).", "r²SCAN response to a field in VASP, 4 runs (97 to 102 atoms): 776 to 2,082 s each on 16 vCPUs (AMD EPYC, Intel Xeon).", "r²SCAN+rVV10 force constants in VASP, 4 runs (97 to 102 atoms): 607 to 708 s each on 16 vCPUs (AMD EPYC).", "r²SCAN+rVV10 elastic constants in VASP, 6 runs (97 to 102 atoms): 902 to 1,260 s each on 16 vCPUs (AMD EPYC).", "HSE06 levels in VASP, 4 runs (97 to 102 atoms): 180 to 250 s each on 16 vCPUs (AMD EPYC).", "r²SCAN optical spectrum in VASP, 4 runs (97 to 102 atoms): 589 to 677 s each on 16 vCPUs (AMD EPYC, Intel Xeon).", "r²SCAN response to a field in VASP (again, by damped steps, as the Born charges had missed their sum rule) (100 atoms): 2,963 s on 16 vCPUs (AMD EPYC)."]}